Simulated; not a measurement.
{"formula": "HfZrBiP", "space_group": "P6_3mc", "property": "optical response and colour of a metal", "method": {"name": "r²SCAN", "program": "dft", "known_error": "In our tests on 21 metals, its reflectance near 633 nm missed the measured one by 4 percentage points in the median, but by 19 to 28 in copper, TiN and AuAl₂, and in an earlier test by 38 in VN."}, "notes": ["The spectrum is that of independent particles, without local fields or spin–orbit coupling. The free electrons' damping isn't calculated, but taken as 0.1 eV. The transitions between bands are smeared by 0.1 eV, and their lifetimes, which would smooth peaks and dips, are left out.", "A reflectance is a flat surface's at normal incidence, and the colour is that of its mirror reflection in daylight. They and ε are means over polarisations. The film is free-standing and has that mean ε, and the sunlight is AM1.5G. The sphere is far smaller than the wavelength, and a value for a range is a mean over photon energy. The dip is the lowest clear local minimum from 390 to 750 nm, and its place is only rough.", "The lowest plasmon is taken as the first energy at which ε₁ rises through zero with an ε₂ under 2, or under 5 if that zero is sharp. The strongest peak of energy loss can lie far higher. Over 8 eV ε₁ often grazes zero, so the plasmon can be many eV wide, and another zero could have counted. Its energy hasn't been tested against measurement."], "structure": {"cell": {"a": 3.852, "c": 13.464}, "sites": [["Hf", "2b", "1/3", "2/3", 0], ["Zr", "2b", "1/3", "2/3", 0.303], ["Bi", "2b", "1/3", "2/3", 0.6503], ["P", "2a", 0, 0, 0.4039]], "relaxed_in": "r²SCAN", "starting_structure": "a calculated one from the Open Quantum Materials Database"}, "values": {"unscreened_plasma_energy_of_free_electrons_eV": 2.47, "least_unscreened_plasma_energy_over_polarisations_eV": 2.34, "polarisation_of_plasmon_and_onset": "none, as they are those of the mean ε", "lowest_plasmon_eV": 18.27, "interband_onset_eV": null, "reflectance_percent": {"450 nm": 44, "550 nm": 46, "633 nm": 47, "650 nm": 47}, "permittivity_at_633_nm": {"ε1": 5.1, "ε2": 17}, "dip_in_reflectance": {"wavelength_nm": 460, "reflectance_percent": 44}, "interband_ε2": {"0.5 eV": 54, "0.75 eV": 44, "1 eV": 33, "1.25 eV": 27, "1.5 eV": 22, "2 eV": 17, "3 eV": 16, "5 eV": 8.7}, "colour_CIELAB": {"L*": 74, "a*": 0, "b*": 2, "C*": 2}, "sunlight_absorbed_by_an_opaque_piece_percent": 48, "daylight_through_a_10_nm_film_percent": 27, "width_of_hyperbolic_range_eV": 0.0, "absorption_of_a_small_sphere_in_water_um2_per_um3": {"400 to 700 nm": 12, "700 to 1350 nm": 5.6}, "mean_interband_ε2_from_800_to_2500_nm": 35}, "ground_state": {"method": "r²SCAN", "program": "dft", "energy_above_hull_meV_per_atom": 0, "magnetic_order": "none"}, "notes_on_the_results": {"notes": ["The free electrons' plasma energy is 2.47 eV (2.5 across c and 2.3 along c). The mean ε₁ first rises through zero at 0.38 eV, but with an ε₂ of 74 that is too damped to count as a plasmon. The lowest zero that is sharp, or has little loss, is the plasmon at 18.27 eV.", "Up to 8 eV, the mean ε₂ of the transitions between bands has a local peak of 21 at 3.2 eV. It is already over 1 at 0.3 eV, the lowest energy that is looked at, so no onset is given. A clear window, in which it stays under 1 just above the plasmon, is looked for only where the plasmon lies under 5 eV.", "The absorption of a small sphere of it in water has no strong, clear peak between 0.5 and 5 eV, but rises to 58 μm² per μm³ by 5 eV. The sphere's plasmon needs ε₁ near −3.5 and a small ε₂.", "From 3.32 eV to 3.96 eV, ε₁ is negative for one polarisation and positive for another, and that is the widest of several such stretches. But to count as hyperbolic it has to be larger in size than ε₂ in both, and no such range is 0.05 eV wide. Within that stretch it comes nearest at 3.44 eV, where ε is −2.5 + 19i across c and 2.1 + 17i along c."]}, "run_times": {"this_property": ["r²SCAN single point with independent-particle optics (8 atoms, 484 k-points, 129 bands, k·p interpolation between the k-points): 87 s on 4 vCPUs (AMD EPYC)."]}}